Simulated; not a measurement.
{"formula": "YbP2O6", "space_group": "Cc", "property": "relaxed structure and formation energy", "method": {"name": "r²SCAN", "program": "our DFT code", "known_error": "On oxides and halides in our tests, it missed measured formation enthalpies by 0.07 eV per atom and volumes by 1% on average. Its competing phases and elements may have used any of our builds. Put on one zero, their energies agreed within 0.13 meV per atom in nine of ten, but about one magnetic run in fifty ended in another state."}, "notes": ["A learned potential took the relaxation's first steps, and DFT finished it. No distortion of lower symmetry was looked for, except any that an order of spins or orbitals brings, so the crystal may be unstable against one.", "The hull is built from a list of measured and predicted phases of these elements, in the same method. Most of those were relaxed by a learned potential and then loosely by DFT, which in a few left the potential's cell as it was.", "A label such as Yb1 counts that element's sites, in the structure's order.", "The formation energy is relative to fcc Yb, black P (measured enthalpies usually start from red P or else from white P, which lies higher) and O₂ molecules.", "r²SCAN binds trivalent Yb too weakly, by about 0.6 eV for each Yb atom beyond its usual error, and divalent YbCl₂ by 0.4, in our tests against measurement.", "With spin–orbit coupling a gap in r²SCAN is usually too narrow, so it needn't be nearer the real one than the gap without."], "caution": "Some of these results are doubtful; see the notes after them.", "values": {"formation_energy_eV_per_atom": -2.665, "energy_above_hull_meV_per_atom": 87, "cohesive_energy_eV_per_atom": 5.54, "band_gap_eV": 0.2, "gap_is_direct": true, "least_direct_gap_eV": 0.2, "density_g_per_cm3": 4.6, "volume_Å3_per_atom": 13.29, "magnetic_order": "none", "formation_energy_with_spin_orbit_eV_per_atom": -2.652, "band_gap_with_spin_orbit_eV": 0.0, "states_at_fermi_level_with_spin_orbit_per_eV_per_atom": null, "dimensions_of_bonding": 3, "is_polar": true, "nearest_neighbours_Å": {"P–O": 1.48, "Yb–O": 2.32}, "neighbours": {"Yb1 and Yb2": "7 O at 2.32 to 2.69 Å", "P1, P2, P3 and P4": "4 O at 1.48 to 1.62 Å", "O1, O4, O5, O8 and O9": "1 P at 1.49 to 1.50 Å and 2 Yb at 2.41 to 2.62 Å", "O2, O6, O7 and O10": "2 P at 1.58 to 1.62 Å (125 to 130° apart)", "O3 and O11": "1 P at 1.48 Å and 1 Yb at 2.32 to 2.33 Å", "O12": "1 P at 1.50 Å and 2 Yb at 2.36 and 2.69 Å"}, "shortest_distances_of_other_pairs_Å": {"Yb–Yb": 3.54}, "lowest_mixture_of_other_formulas": [{"formula": "YbP3O9", "space_group": "R-3", "share_of_atoms": 0.578, "formation_energy_eV_per_atom": -2.632}, {"formula": "YbPO4", "space_group": "I4_1/amd", "share_of_atoms": 0.4, "formation_energy_eV_per_atom": -3.079, "structure_is_from": "the Materials Project"}, {"formula": "P", "space_group": "P2/c", "share_of_atoms": 0.022, "formation_energy_eV_per_atom": -0.02, "lies_below_the_elements_reference": true}], "energy_above_that_mixture_meV_per_atom": 87}, "structure": {"cell": {"a": 9.608, "b": 9.536, "c": 10.458, "beta": 93.23}, "sites": [["Yb", "4a", 0, 0.0084, 0], ["Yb", "4a", 0.1716, 0.3193, 0.4846], ["P", "4a", 0.1823, 0.3128, 0.9138], ["P", "4a", 0.3757, 0.0139, 0.5991], ["P", "4a", 0.4106, 0.268, 0.7504], ["P", "4a", 0.4371, 0.2334, 0.2449], ["O", "4a", 0.0259, 0.1773, 0.3398], ["O", "4a", 0.0643, 0.3573, 0.8079], ["O", "4a", 0.1257, 0.2168, 0.009], ["O", "4a", 0.2423, 0.0795, 0.5484], ["O", "4a", 0.2579, 0.4441, 0.9531], ["O", "4a", 0.2828, 0.2189, 0.83], ["O", "4a", 0.3366, 0.108, 0.1977], ["O", "4a", 0.3589, 0.3631, 0.6437], ["O", "4a", 0.367, 0.3151, 0.3448], ["O", "4a", 0.4581, 0.122, 0.6958], ["O", "4a", 0.4782, 0.0389, 0.0105], ["O", "4a", 0.4926, 0.3099, 0.1338]], "relaxed_in": "r²SCAN", "before_relaxation": {"source": "a guess, made by putting other elements into another crystal's structure, and relaxing or resizing it with learned potentials", "space_group": "Cc", "cell": {"a": 9.639, "b": 9.574, "c": 10.48, "beta": 93.39}, "sites": [["Yb", "4a", 0, 0.0061, 0], ["Yb", "4a", 0.1727, 0.3204, 0.4869], ["P", "4a", 0.1813, 0.312, 0.9144], ["P", "4a", 0.3756, 0.0134, 0.6005], ["P", "4a", 0.4111, 0.2678, 0.7513], ["P", "4a", 0.4358, 0.2342, 0.2461], ["O", "4a", 0.0249, 0.1797, 0.3418], ["O", "4a", 0.0635, 0.3545, 0.8099], ["O", "4a", 0.1278, 0.2139, 0.0084], ["O", "4a", 0.2432, 0.0785, 0.5491], ["O", "4a", 0.256, 0.4441, 0.954], ["O", "4a", 0.2823, 0.2223, 0.8292], ["O", "4a", 0.3383, 0.1081, 0.1978], ["O", "4a", 0.3631, 0.3624, 0.6436], ["O", "4a", 0.3643, 0.3142, 0.345], ["O", "4a", 0.4559, 0.1222, 0.6978], ["O", "4a", 0.48, 0.038, 0.0134], ["O", "4a", 0.4911, 0.3118, 0.1365]]}}, "notes_on_the_results": {"notes": ["The values with spin–orbit coupling rest on a further run, with no atom moved. All the others leave it out. In our tests on six compounds, our DFT code and VASP differed by 0.01 eV per atom on average in the coupling's effect on the formation energy. The states vary steeply with energy near the Fermi level, so their average can be far from the density at that level itself.", "With a gap as narrow as this crystal's, r²SCAN can put the wrong valley lowest, as it does in Ge.", "Through its 7 O, each Yb shares faces with 2 Yb, and corners with 7 P. Through their 4 O, P1 and P2 each share corners with 3 Yb and 2 P (P–O–P 125 to 130°). Through their 4 O, P3 and P4 each share corners with 4 Yb and 2 P (P–O–P 125 to 130°).", "Learned potentials relaxed some other structures of this formula and put them higher, and DFT didn't calculate them, so one may still be lower. The nearest is in space group P2_1/c, and is estimated to lie about 25 meV per atom higher.", "The relaxed crystal is itself among the listed phases, one built by analogy with a form of CaP₂O₆.", "No moments survive from a start with parallel spins.", "The band gap is direct, at Γ. The valence bands are as high at the zone-boundary point k = (0.5, 0.5, −0.5), to within 0.01 eV. r²SCAN puts ytterbium's filled 4f states too high, so the real gap may be much wider than r²SCAN's. Here k is in the reciprocal axes of the conventional cell.", "With spin–orbit coupling it has no gap, as the valence and conduction bands touch."]}, "run_times": {"relaxation_and_ground_state": ["The learned potential PET-MAD, first guess at the structure, which DFT may not use (36 atoms): 17 s on 4 vCPUs (AMD EPYC).", "Our DFT code, r²SCAN single point, 6 runs (36 atoms): from 19 s (30 k-points, light settings) to 1.8 min (96 k-points) on 16 vCPUs (Intel Xeon), summing to 4.4 min.", "Our DFT code, r²SCAN relaxation (36 atoms, 36 k-points, 7 steps): 24 s on 16 vCPUs (AMD EPYC).", "Our DFT code, r²SCAN single point with band energies, 2 runs (36 atoms, 75 k-points): 32 s (bands at 12 k-points) and 82 s (bands at 76 k-points) on 16 vCPUs (Intel Xeon).", "Our DFT code, r²SCAN+SOC single point with band energies (36 atoms, 30 k-points, bands at 12 k-points): 76 s on 16 vCPUs (Intel Xeon).", "Our DFT code, r²SCAN+SOC single point with density of states (36 atoms, 45 k-points, 360-point k-mesh for the density of states): 25 min on 16 vCPUs (Intel Xeon).", "Together these used 8.9 vCPU-hours."]}}